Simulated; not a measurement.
{"formula": "NiSbF5", "space_group": "P-1", "property": "relaxed structure and formation energy", "method": {"name": "r²SCAN+U (U = 2.4 eV on Ni)", "program": "dft", "known_error": "On oxides and halides with a U in our tests, it missed measured formation enthalpies by 0.03 eV per atom and volumes by 1% on average. Its competing phases and elements may have used any of our builds. Put on one zero, their energies agreed within 0.13 meV per atom in nine of ten, but about one magnetic run in fifty ended in another state."}, "notes": ["A learned potential took the relaxation's first steps, and DFT finished it. No distortion of lower symmetry was looked for, except any that an order of spins or orbitals brings, so the crystal may be unstable against one.", "The values with spin–orbit coupling rest on a further run, with no atom moved and the spins started along c. All the others leave it out.", "The hull is built from a list of measured and predicted phases of these elements, in the same method. Most of those were relaxed by a learned potential and then loosely by DFT, which in a few left the potential's cell as it was.", "The energies of the metals with a U, and of O₂, F₂ and Cl₂, each have a shift that is fitted to measured formation enthalpies.", "In our tests on fluorides of Cr and Co, the method favoured the metal's higher valence by about 0.2 eV per metal atom, which bears on the energy above the hull.", "A label such as Ni1 counts that element's sites, in the structure's order.", "The formation energy is relative to Ni's fitted energy, rhombohedral Sb and F₂'s fitted energy.", "Our list of phases has no other structure of this formula, so none was compared.", "Its gap is called direct or indirect in the zone of the magnetic cell, which is twice as large as the crystal's primitive cell and folds its bands.", "In our tests on five chlorides and bromides, the gap in r²SCAN with a U was up to 1.5 eV too narrow. We have tested no fluoride, whose gap may be several eV too narrow.", "r²SCAN+U can choose the wrong magnetic order, or give one to a crystal that really has none."], "values": {"formation_energy_eV_per_atom": -2.332, "energy_above_hull_meV_per_atom": 85, "band_gap_eV": 4.35, "gap_is_direct": true, "least_direct_gap_eV": 4.35, "density_g_per_cm3": 4.68, "volume_Å3_per_atom": 13.97, "magnetic_order": "antiferromagnetic", "kind_of_order_is_decided_in_this_method": true, "net_moment_μB_per_formula_unit": 0.0, "formation_energy_with_spin_orbit_eV_per_atom": -2.325, "band_gap_with_spin_orbit_eV": 4.33, "dimensions_of_bonding": 3, "is_polar": false, "nearest_neighbours_Å": {"Ni–F": 1.97, "Sb–F": 1.98}, "neighbours": {"Ni1 and Ni2": "6 F at 1.97 to 2.07 Å [NiF₆ octahedron, angles 79 to 101°]", "Sb": "6 F (4 at 1.98 to 2.12 and 2 at 2.65 to 2.67 Å) [1 more F at 3.12 Å]", "F1, F2 and F5": "1 Ni at 1.98 to 2.05 Å and 1 Sb at 1.98 to 2.12 Å (Ni–F–Sb 112 to 124°)", "F3": "2 Sb at 2.03 and 2.67 Å and 1 Ni at 2.07 Å", "F4": "2 Ni at 1.97 Å (157° apart) and 1 Sb at 2.65 Å"}, "shortest_distances_of_other_pairs_Å": {"Ni–Sb": 3.35, "Ni–Ni": 3.87, "Sb–Sb": 3.97}, "lowest_mixture_of_other_formulas": [{"formula": "SbF3", "space_group": "Ama2", "share_of_atoms": 0.571, "formation_energy_eV_per_atom": -2.497, "structure_is_from": "the Materials Project"}, {"formula": "NiF2", "space_group": "P4_2/mnm", "share_of_atoms": 0.429, "formation_energy_eV_per_atom": -2.309, "structure_is_from": "the Materials Project"}], "energy_above_that_mixture_meV_per_atom": 85}, "structure": {"cell": {"a": 5.121, "b": 5.781, "c": 7.293, "alpha": 76.47, "beta": 74.85, "gamma": 72.16}, "sites": [["Ni", "1a", 0, 0, 0], ["Ni", "1f", 0.5, 0, 0.5], ["Sb", "2i", 0.1061, 0.5872, 0.7159], ["F", "2i", 0.15, 0.6465, 0.1202], ["F", "2i", 0.1772, 0.165, 0.1373], ["F", "2i", 0.1977, 0.3227, 0.439], ["F", "2i", 0.2995, 0.9373, 0.7698], ["F", "2i", 0.2646, 0.8059, 0.462]], "relaxed_in": "r²SCAN+U (U = 2.4 eV on Ni)", "before_relaxation": {"source": "a calculated one from the Alexandria database", "space_group": "P-1", "cell": {"a": 5.233, "b": 5.842, "c": 7.387, "alpha": 77.29, "beta": 74.4, "gamma": 72.4}, "sites": [["Ni", "1a", 0, 0, 0], ["Ni", "1f", 0.5, 0, 0.5], ["Sb", "2i", 0.1043, 0.6007, 0.7148], ["F", "2i", 0.1351, 0.6464, 0.1146], ["F", "2i", 0.1893, 0.1541, 0.1349], ["F", "2i", 0.1898, 0.3102, 0.4439], ["F", "2i", 0.2913, 0.9177, 0.7667], ["F", "2i", 0.2965, 0.7888, 0.4521]]}}, "notes_on_the_results": {"notes": ["Through its 6 F, Ni1 shares edges with 2 Sb, and corners with 2 Ni (Ni–F–Ni 157°) and 2 Sb. Through its 6 F, Ni2 shares edges with 2 Sb, and corners with 2 Ni (Ni–F–Ni 157°) and 4 Sb. Through its 6 F, Sb shares edges with 2 Ni and 1 Sb, and corners with 3 Ni.", "Occupations of the d shells' natural orbitals, out of 1 for each spin, with U = 2.4 eV on Ni: Ni1, majority 1.00 × 4, 0.99 and minority 1.00 × 3, 0.11, 0.09; Ni2, majority 1.00 × 4, 0.99 and minority 1.00 × 3, 0.12, 0.08."]}, "run_times": {"relaxation_and_ground_state": ["The learned potential PET-OMat, first guess at the structure, which DFT may not use (14 atoms): 7 s on 4 vCPUs (Intel Xeon).", "r²SCAN+U single point, 4 runs (14 atoms, 48 k-points): from 16 s to 20 s (both of those: spin-polarised, light settings) on 4 vCPUs (AMD EPYC), summing to 75 s.", "r²SCAN+U single point, 17 runs (spin-polarised): from 7 s (14 atoms, 64 k-points, light settings) to 51 s (28 atoms, 120 k-points) on 16 vCPUs (AMD EPYC), summing to 4.6 min.", "r²SCAN+U relaxation (14 atoms, 48 k-points, spin-polarised, 8 steps): 17 s on 16 vCPUs (AMD EPYC).", "r²SCAN+U single point with band energies, 3 runs (28 atoms, spin-polarised): from 15 s (18 k-points, bands at 12 k-points) to 80 s (120 k-points, bands at 116 k-points) on 16 vCPUs (AMD EPYC), summing to 2.3 min.", "r²SCAN+U+SOC single point with band energies (28 atoms, 18 k-points, bands at 12 k-points): 3.7 min on 16 vCPUs (AMD EPYC).", "Together these used 3.0 vCPU-hours."]}}